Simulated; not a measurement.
{"formula": "BaNb2O6", "space_group": "Pbam", "property": "point defect", "of": {"defect": "Cl on O's site", "site": ["O", "4h", 0.1955, 0.5397, 0.5]}, "method": {"name": "DD-RSH-CAM supercell at one k-point, with the atoms held where r²SCAN left them after a search in PBEsol, and corrected for its size", "program": "VASP 6.6.1, with our DFT code for the band gap and the permittivities, and pydefect 0.10.1 for the correction", "known_error": "Seventeen donors' levels were 0.19 eV from measured ones on average, but the six deeper than 0.1 eV were 0.4 off and the worst 1.7."}, "notes": ["Only the nearest neighbours are listed, so longer bonds may be left out.", "The remaining notes are on the crystal's structure and ground state.", "A measured crystal that otherwise matches it is reported with a distortion to a lower symmetry, which the calculated one lacks.", "In a wide-gap oxide of Ti, V, Nb, Ta, Mo or W, the gap in r²SCAN is typically 0 to 15% below the measured edge of absorption, by our tests."], "caution": "Some of these results are doubtful; see the notes after them.", "values": {"host_band_gap_eV": 5.13, "stable_charges": [1, 0], "further_charges_may_be_stable": true, "transition_levels": [{"charges": "+1/0", "above_valence_band_eV": 4.25, "below_conduction_band_eV": 0.88}]}, "structure": {"cell": {"a": 6.13, "b": 10.47, "c": 3.897}, "sites": [["Ba", "2a", 0, 0, 0], ["Nb", "4h", 0.0447, 0.3483, 0.5], ["O", "4g", 0.0925, 0.3483, 0], ["O", "4h", 0.1136, 0.8048, 0.5], ["O", "4h", 0.1955, 0.5397, 0.5]], "relaxed_in": "r²SCAN", "starting_structure": "a measured one from the Crystallography Open Database"}, "ground_state": {"method": "r²SCAN", "program": "our DFT code", "energy_above_hull_meV_per_atom": 0, "magnetic_order": "none"}, "notes_on_the_results": {"notes": ["Charges from +1 to −1 were calculated, in a supercell of 72 atoms whose images lie 9.9 Å apart. There, at one mean-value k-point, away from Γ, VASP relaxed ten defect structures with PBEsol, and then, with r²SCAN, the best at each charge that the defect held. A relaxation stops, often at its first step in the second functional, once it is predicted to gain under 4 meV more in the first or 8 meV in the second, and that gain is counted. One that runs out of steps may have up to 50 meV left. The size correction (after Kumagai and Oba) uses a static permittivity of 17 to over 200 by axis. Of three sites it is on the one that is lowest at a charge of +1, by 0.17 and 0.26 eV in PBEsol. Its other charges were started only there, and on another site its levels may differ.", "VASP then ran DD-RSH-CAM on two of the defect's structures and on the perfect cell, with the atoms held. Those are the states that were stable in r²SCAN or might become so, and the hybrid hasn't tested any other charge. The valence-band top is the perfect cell's highest level, moved by r²SCAN's step from its k-point to the true top, and the gap of 5.1 eV is DD-RSH-CAM's by our DFT code. DD-RSH-CAM's share of exact exchange falls from 100% at short range to 21% at long range, which is the inverse of the crystal's electronic permittivity, and is half way between at 0.3 Å. Where a band edge is made of d levels whose shell isn't full, DD-RSH-CAM's gap can be far too wide: by 1 to 3 eV in the monoxides from MnO to NiO (Liu et al., 2020, J. Phys.: Condens. Matter 32, 015502). In our tests it is 0.7 eV too wide in TiO₂, whose shell is empty, and in LiCoO₂, whose cobalt has no moment, it is 6.5 eV where HSE06 gives 4.2.", "As the Fermi level rises through the gap, the defect's charge goes from +1 to 0. (+1/0) lies 4.25 eV above the valence-band top and 0.88 eV below the conduction-band bottom. No negative state was found to be stable in the gap (but no starting structure put a second electron into the first one's distortion).", "Counting from the valence-band top, the study from r²SCAN's energies, in HSE06's gap of 4.1 eV, has (+1/0) at 3.59 eV. That puts (+1/0) 0.49 eV below HSE06's conduction-band bottom. That study's energy at a charge of 0 isn't plain r²SCAN's, whose self-interaction tends to spread a carrier. The trapped electron's energy is taken from its orbital, as calculated in the same structure without that carrier.", "At a charge of +1, it has 2 Nb at 2.44 to 2.69 Å, 4 O at 2.75 to 2.85 Å and 2 Ba at 2.93 Å, where O had 2 Nb at 1.88 to 2.21 Å, 3 O at 2.54 to 2.82 Å and 2 Ba at 2.73 Å, and lies 0.5 Å off the site. At a charge of 0, with one unpaired electron and 74% of the atoms' spin on one Nb, it has 2 Nb at 2.41 to 2.67 Å, 4 O at 2.76 to 2.85 Å and 2 Ba at 2.93 Å, where O had 2 Nb at 1.88 to 2.21 Å, 3 O at 2.54 to 2.82 Å and 2 Ba at 2.73 Å, and lies 0.4 Å off the site.", "At a charge of 0, DD-RSH-CAM leaves a force of 0.8 eV/Å, net of any in the perfect cell, on an atom, so that state might gain up to some tenths of an eV by relaxing. With self-interaction taken out, the study in r²SCAN traps an electron 0.49 eV from the conduction-band bottom, at a charge of 0. Methods can differ by half an eV or more on such a carrier, even on one structure.", "The remaining notes are on the crystal's structure and ground state.", "The crystal's relaxation began in space group P2_1/c with 18 atoms in the primitive cell, and ended within 0.03 Å of the higher symmetry of space group Pbam."]}, "run_times": {"this_property": ["Our DFT code, r²SCAN DFPT permittivity and Born charges with their ground state (18 atoms, 36 k-points, 36-point k-mesh for the density and further k-points of its own for the field's response): 19 s on 16 vCPUs (AMD EPYC).", "Our DFT code, RPA@r²SCAN dielectric matrix at one q-point with its ground state (18 atoms, 4 k-points, 1,043 empty bands, 150 eV screening cutoff): 29 s on 16 vCPUs (AMD EPYC).", "Our DFT code, DD-RSH-CAM single point (18 atoms, 30 k-points): 44 s on 16 vCPUs (AMD EPYC).", "Our DFT code, DD-RSH-CAM's screened stand-in single point with band energies (18 atoms, 30 k-points, bands at 3 k-points): 74 s on 16 vCPUs (AMD EPYC).", "Our DFT code, r²SCAN single point (18 atoms, 36 k-points): 12 s on 4 vCPUs (AMD EPYC).", "Our DFT code, r²SCAN single point (18 atoms, 150 k-points): 9 s on 16 vCPUs (AMD EPYC).", "Our DFT code, HSE06 single point with band energies (18 atoms, 30 k-points, bands at 3 k-points): 81 s on 16 vCPUs (Intel Xeon).", "Our DFT code, r²SCAN single point with band energies (18 atoms, 84 k-points, bands at 4 k-points): 15 s on 4 vCPUs (AMD EPYC).", "Our DFT code, r²SCAN DFPT Γ-point phonons, permittivity and Born charges with their ground state (18 atoms, 36 k-points, 36-point k-mesh for the density and further k-points of its own for the field's response): 37 s on 16 vCPUs (AMD EPYC).", "Our DFT code, r²SCAN DFPT Γ-point phonons with their ground state (18 atoms, 150 k-points): 2.1 min on 16 vCPUs (Intel Xeon).", "pydefect, finite-size charge corrections, 16 runs: 2 to 4 s each on 4 vCPUs, summing to 46 s.", "Its runs, timed or not, include those on the perfect crystal, and the semilocal search for the defect's structures."]}}